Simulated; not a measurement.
{"title": "SbH₃(g) → SbH₂* + H*, at neighbouring atoms of two dimers in one row (bare Si and bare Si) on otherwise H-covered Si(001)-2×1", "sort": "dissociative adsorption", "process": "epitaxy on Si from the vapour, or its doping, pretreatment or contamination", "equation": "SbH₃(g) → SbH₂* + H*", "surface": "H-covered Si(001)-2×1: rows of dimers, eight to a cell. Each dangling bond bears H, except at the reacting site. The site is neighbouring atoms of two dimers in one row (Si and Si), which are bare. What it costs to uncover a site isn't counted. In the equation, * marks a group on the surface.", "molecules": ["stibine"], "series": [{"series": "dissociative adsorption, as the cover of the other sites changes (reaction: SbH₃(g) → SbH₂* + H*; crystal: Si; face: (001)-2×1; at neighbouring atoms of two dimers in one row (bare Si and bare Si))", "what_changes": "the cover of the other sites", "here": "H"}, {"series": "dissociative adsorption, as the site changes (reaction: SbH₃(g) → SbH₂* + H*; crystal: Si; face: (001)-2×1; cover of the other sites: H)", "what_changes": "the site", "here": "at neighbouring atoms of two dimers in one row (bare Si and bare Si)"}, {"series": "dissociative adsorption, as the reaction changes (crystal: Si; face: (001)-2×1; cover of the other sites: H; at neighbouring atoms of two dimers in one row (bare Si and bare Si))", "what_changes": "the reaction", "here": "SbH₃(g) → SbH₂* + H*"}], "method": {"slab": "The slab has 7 atomic layers, and was built at the bulk's r²SCAN+rVV10 lattice constants. Its lowest two layers are held, as is the underside's ending of H. The top's reconstruction and cover were chosen, and weren't tested against others. For this record DFT relaxed all but the 64 held atoms of the slab's 158 (Si₁₁₂H₄₆), in a periodic cell of 15.37 by 15.37 Å at 90° (2.36 nm²) that is 27.5 Å high.", "dft": "Plane-wave PAW DFT in our DFT code, with a cutoff of 510 eV (around which the plane waves fade out), the single k-point (0.25, 0.25), Gaussian smearing of 0.02 eV and a dipole correction. Each gas is one molecule in a box, at the same cutoff. Structures were converged on r²SCAN+rVV10's own forces, to 0.03 eV/Å unless a doubt says otherwise, by our optimiser, in which a learned potential only chooses the next point. Each energy is then a single point with a search for lower electronic states, magnetic ones included. The values in HSE06-D3(BJ), rev-vdW-DF2, RPBE and ωB97M-V are such single points on r²SCAN+rVV10's structures, and not those methods' own minima or saddles. RPBE has no dispersion term, so can put a state that dispersion binds, as it does a large adsorbed molecule, far too high.", "search": "Paths were searched with the potential PET-MAD (PET-MAD-S 1.6, learned from r²SCAN without spin), with D3(BJ) added. From 2 choices of reacting atoms it relaxed 102 poses with the bonds half made, tried to climb from 9 of them to saddles, and drove the bonds from 10 other starts, and found 14 paths, repeats included. One of the lowest paths was then tried in DFT. A lower path, or another reaction altogether, may exist. Any barrier between the gas and the path's start wasn't searched for in DFT.", "zero_point_terms": "They are harmonic, from the vibrations of 13 atoms at and around the reacting bonds, with all the others held. Each is for r²SCAN+rVV10's own states, and needn't suit a method whose value is between others."}, "known_errors": ["This sort of step missed our check against measurements. Against 3 measured activation energies of hydrides' and HCl's sticking on Si(001) and Ge(001), with zero-point terms added and the lowest of our mechanisms for each, r²SCAN+rVV10 was off by 0.33 eV on average (98% of their mean size), and too low in each. On the same structures the error was 0.26 eV (77%) in HSE06-D3(BJ), 0.21 eV (62%) in rev-vdW-DF2, 0.19 eV (57%) in RPBE. An apparent activation energy of sticking is only a rough measure of the saddle's energy from the gas.", "In 94 random steps of this kind, a second search with two to four times the tries found a path more than 0.1 eV lower, or one with no barrier, in 6, where barriers averaged 1.0 eV. Six slower ones hadn't ended, and neither search can find a mechanism that wasn't among its routes.", "On our structures, mostly of non-metals, VASP's single points repeated 133 of r²SCAN+rVV10's barriers to 0.008 eV on average (1% of their mean size), and 159 reaction energies to 0.012 eV (1%). A finer k-mesh moved such values by under 0.01 eV on average (under 1%), and by 0.17 eV at most.", "Energies are electronic ones, extrapolated to no smearing, with no zero-point, thermal or entropy terms and no spin–orbit coupling. They hold for this slab and coverage, and the slab's size wasn't varied for this case."], "reacting_bonds": {"site_and_mechanism": "SbH₂ goes to a surface Si atom and H to the other", "bonds_to_form": ["Sb159–Si15", "H160–Si11"], "bonds_to_break": ["Sb159–H160"]}, "outcome": "No barrier was found along this path. DFT followed it downhill to the reacted state. It starts 0.19 eV below the reactants apart, with the gas's nearest atom 3.0 Å from one of the surface's.", "values": [{"quantity": "barrier from the path's start to its end", "definition": "No saddle was found, in r²SCAN+rVV10. The other methods didn't test that.", "eV": {"r²SCAN+rVV10": 0.0}}, {"quantity": "reaction energy", "definition": "The energy of the path's end less that of the reactants apart. It's negative where the step releases energy. The product is the minimum in which this path ends, and may not be the lowest.", "eV": {"r²SCAN+rVV10": -2.86, "HSE06-D3(BJ)": -3.04, "rev-vdW-DF2": -2.82, "RPBE": -2.36, "ωB97M-V": -3.21}, "agreement": "The slab's 4 methods with dispersion agree on the sign, and span 0.39 eV, or 14% of r²SCAN+rVV10's value. RPBE, without dispersion, has the same sign as r²SCAN+rVV10.", "zero_point_term_to_add_eV": {"r²SCAN+rVV10": 0.08}}], "states": {"about": "All of these are r²SCAN+rVV10's, unless a key names another method. An atom's number is its place in the cell, and a bonded neighbour is any atom within about 1.3 times the sum of the covalent radii, which at a saddle can be a mere contact. Energies count from the surface before the step, with any arriving gas far away. Stiff vibrations are the harmonic ones above 1300 cm⁻¹, of the atoms around the reacting bonds alone. Bader's charges are left out where their basins were doubtful, and on a slab with covalent bonds between like atoms, where their signs can mislead. Löwdin's are on another scale, and are too positive by the electrons that their orbitals miss, as their mean shows. Atoms' moments are Hirshfeld's. A slab's gap and edges are those of the whole thin slab at its k-points, surface states and underside included, so they aren't the material's own. Those points omit Γ, so they can overstate even the slab's gap, and serve only to compare states. Where a molecule has no bound empty level, its LUMO is a state of its box. The dipole is the whole cell's, and is positive where its positive end is on top.", "in_order": [{"state": "the surface before the step", "is": "a minimum", "stiff_vibrations_per_cm": [2157, 2160], "bonded_neighbours_Å": {"Si11": "Si27 2.34, Si23 2.34, Si12 2.40", "Si15": "Si31 2.34, Si27 2.34, Si16 2.40"}, "loewdin_charges_e": {"Si11": 0.03, "Si15": 0.02, "mean of all atoms": 0.04}, "moments_muB": {"cell": 0.0, "Si15": -0.57, "Si11": 0.57}, "gap_eV": {"r²SCAN+rVV10": 1.24, "HSE06-D3(BJ)": 1.55}, "band_edges_from_the_vacuum_eV": {"r²SCAN+rVV10": {"highest_filled": -5.13, "lowest_empty": -3.89}, "HSE06-D3(BJ)": {"highest_filled": -5.3, "lowest_empty": -3.74}}, "dipole_e_Å": 0.19}, {"state": "the arriving gas", "is": "a molecule of SbH₃", "lengths_Å": {"Sb159–H160": 1.71}, "stiff_vibrations_per_cm": [1952, 1958, 1958], "bonded_neighbours_Å": {"Sb159": "H162 1.71, H161 1.71, H160 1.71", "H160": "Sb159 1.71"}, "loewdin_charges_e": {"Sb159": 0.31, "H160": -0.06, "mean of all atoms": 0.04}, "homo_lumo_gap_eV": {"r²SCAN+rVV10": 6.06, "HSE06-D3(BJ)": 6.45}}, {"state": "the path's start", "is": "no minimum, but the point from which DFT's free relaxation began, as the potential's search placed it", "energy_eV": -0.19, "lengths_Å": {"Sb159–Si15": 4.31, "H160–Si11": 2.98, "Sb159–H160": 1.72}}, {"state": "the path's end", "is": "a minimum", "energy_eV": -2.86, "lengths_Å": {"Sb159–Si15": 2.59, "H160–Si11": 1.49, "Sb159–H160": 4.13}, "stiff_vibrations_per_cm": [1923, 1930, 2147, 2155, 2161], "bonded_neighbours_Å": {"Si11": "H160 1.49, Si23 2.36, Si27 2.36, Si12 2.41", "Si15": "Si27 2.36, Si31 2.36, Si16 2.41, Sb159 2.59", "Sb159": "H162 1.71, H161 1.71, Si15 2.59", "H160": "Si11 1.49"}, "loewdin_charges_e": {"Si11": 0.15, "Si15": 0.02, "Sb159": 0.24, "H160": -0.04, "mean of all atoms": 0.04}, "gap_eV": {"r²SCAN+rVV10": 1.97, "HSE06-D3(BJ)": 2.43}, "dipole_e_Å": 0.23}]}, "structures": {"about": "Positions in Å of the reacting groups and the atoms that hold them, with the vacuum along +z. The slab is periodic in its plane, so two bonded atoms may be printed a cell apart. The minima and saddles are r²SCAN+rVV10's.", "the path's start": "Si11 8.41 7.68 14.95; Si12 10.81 7.68 14.99; Si15 8.42 11.54 14.95; Si16 10.81 11.53 15.00; Si23 7.79 5.76 13.76; Si27 7.76 9.61 13.80; Si31 7.79 13.46 13.77; Sb159 8.27 9.97 18.97; H160 8.10 8.86 17.66; H161 6.64 10.46 18.83; H162 7.84 8.76 20.10", "the path's end": "Si11 8.40 7.68 14.99; Si12 10.81 7.69 14.99; Si15 8.40 11.53 14.99; Si16 10.81 11.53 14.98; Si23 7.80 5.77 13.76; Si27 7.80 9.61 13.77; Si31 7.80 13.45 13.76; Sb159 7.58 11.65 17.44; H160 7.86 7.67 16.38; H161 5.98 11.27 16.95; H162 7.93 9.99 17.67"}, "run_times": ["relaxations with the learned potential PET-MAD and D3(BJ) (158 atoms): 51 s on 8 vCPUs (AMD EPYC).", "r²SCAN+rVV10 relaxation in our DFT code, with the learned potential PET-MAD choosing the steps, 9 runs (158 to 162 atoms): 43 to 3,674 s each on 16 vCPUs (AMD EPYC, Intel Xeon).", "r²SCAN+rVV10 single point in our DFT code, with a search for lower electronic states, 11 runs (158 to 162 atoms): 191 to 1,614 s each on 16 vCPUs (AMD EPYC, Intel Xeon).", "search for the step's paths with the learned potential PET-MAD and D3(BJ) (162 atoms): 1,244 s on 16 vCPUs (Intel Xeon).", "r²SCAN+rVV10 relaxation of a molecule in our DFT code, with the learned potential PET-MAD choosing the steps (4 atoms): 17 s on 8 vCPUs (AMD EPYC).", "r²SCAN+rVV10 single point of a molecule in our DFT code, with a search for lower electronic states (4 atoms): 16 s on 8 vCPUs (AMD EPYC).", "r²SCAN+rVV10 search for saddles and their ends in our DFT code, with the learned potential PET-MAD choosing the steps (162 atoms): 748 s on 16 vCPUs (AMD EPYC).", "rev-vdW-DF2 single point of a molecule in our DFT code, with a search for lower electronic states (4 atoms): 13 s on 8 vCPUs (AMD EPYC).", "RPBE single point of a molecule in our DFT code, with a search for lower electronic states (4 atoms): 8 s on 8 vCPUs (AMD EPYC).", "HSE06-D3(BJ) single point of a molecule in our DFT code, with a search for lower electronic states (4 atoms): 15 s on 8 vCPUs (AMD EPYC).", "ωB97M-V single point of a molecule in our DFT code, with a search for lower electronic states (4 atoms): 74 s on 8 vCPUs (Intel Xeon).", "rev-vdW-DF2 single point in our DFT code, with a search for lower electronic states, 2 runs (158 to 162 atoms): 150 to 157 s each on 16 vCPUs (AMD EPYC, Intel Xeon).", "RPBE single point in our DFT code, with a search for lower electronic states, 2 runs (158 to 162 atoms): 111 to 112 s each on 16 vCPUs (AMD EPYC, Intel Xeon).", "HSE06-D3(BJ) single point in our DFT code, with a search for lower electronic states (158 atoms): 21 s on one H200.", "ωB97M-V single point in our DFT code, with a search for lower electronic states (158 atoms): 83 s on one H200.", "HSE06-D3(BJ) single point in our DFT code, with a search for lower electronic states (162 atoms): 28 s on one H100.", "ωB97M-V single point in our DFT code, with a search for lower electronic states (162 atoms): 79 s on one H100.", "r²SCAN+rVV10 force constants by finite differences in our DFT code, 2 runs (158 to 162 atoms): 1,741 to 2,917 s each on 16 vCPUs (AMD EPYC, Intel Xeon).", "r²SCAN+rVV10 force constants by finite differences in our DFT code (4 atoms): 52 s on 8 vCPUs (AMD EPYC)."]}